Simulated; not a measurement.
{"formula": "BaBi2Ta2O9", "space_group": "Cmc2_1", "property": "electric field gradients and quadrupole couplings", "method": {"name": "r²SCAN", "program": "dft", "known_error": "In our tests on 74 crystals, 83 quadrupole couplings of various elements lay typically 10% from the measured ones, and within 25% four times in five, though small ones can be far off."}, "notes": ["The gradients are for atoms at rest. Vzz is the tensor's principal value of largest size. A coupling is the size of eQVzz/h, for the isotope's tabulated quadrupole moment Q (Stone, IAEA, INDC(NDS)-0833, 2021, and for Bi arXiv:2503.19488). A site's number counts its element's sites in the structure's order. The gradients are calculated with harder PAW data than usual, which can change the gradients at elements other than Bi by about a tenth.", "Spin–orbit coupling is left out, which can move the gradients at and beside Bi and Ta. In our tests it moved some heavy elements' by next to nothing, and Bi's in Bi₂Se₃ by over half.", "The remaining notes are on the crystal's structure and ground state.", "The crystal's structure is within 0.1 Å of space group Fmm2."], "caution": "Some of these results are doubtful; see the notes after them.", "structure": {"cell": {"a": 25.301, "b": 5.602, "c": 5.637}, "sites": [["Ba", "4a", 0, 0.2499, 0], ["Bi", "8b", 0.201, 0.2517, 0.1176], ["Ta", "8b", 0.0855, 0.2501, 0.506], ["O", "4a", 0, 0.2491, 0.4933], ["O", "8b", 0.0786, 0.4994, 0.2441], ["O", "8b", 0.0791, 0.0008, 0.244], ["O", "8b", 0.1594, 0.2528, 0.4816], ["O", "8b", 0.25, 0.4988, 0.8089]], "relaxed_in": "r²SCAN", "starting_structure": "a guess, made by putting other elements into another crystal's structure, and relaxing or resizing it with learned potentials"}, "values": {"sites": {"Ba": {"Vzz_1e21_V_per_m2": 1.33, "asymmetry": 0.74, "isotope": "137Ba", "quadrupole_coupling_size_MHz": 7.61, "highest_NQR_line_MHz": 4.14}, "Bi": {"Vzz_1e21_V_per_m2": -53.9, "asymmetry": 0.34, "Vzz_axis": "at 40° to its shortest bond (to O)", "isotope": "209Bi", "quadrupole_coupling_size_MHz": 550, "highest_NQR_line_MHz": 90.8}, "Ta": {"Vzz_1e21_V_per_m2": -7.94, "asymmetry": 0.74, "isotope": "181Ta", "quadrupole_coupling_size_MHz": 609, "highest_NQR_line_MHz": 123}, "O1": {"Vzz_1e21_V_per_m2": 3.68, "asymmetry": 0.01, "isotope": "17O", "quadrupole_coupling_size_MHz": 2.28, "highest_NQR_line_MHz": 0.684}, "O2": {"Vzz_1e21_V_per_m2": 2.5, "asymmetry": 0.32, "isotope": "17O", "quadrupole_coupling_size_MHz": 1.55, "highest_NQR_line_MHz": 0.455}, "O3": {"Vzz_1e21_V_per_m2": 2.46, "asymmetry": 0.27, "isotope": "17O", "quadrupole_coupling_size_MHz": 1.52, "highest_NQR_line_MHz": 0.451}, "O4": {"Vzz_1e21_V_per_m2": 2.88, "asymmetry": 0.86, "isotope": "17O", "quadrupole_coupling_size_MHz": 1.78, "highest_NQR_line_MHz": 0.483}, "O5": {"Vzz_1e21_V_per_m2": 5.05, "asymmetry": 0.89, "isotope": "17O", "quadrupole_coupling_size_MHz": 3.12, "highest_NQR_line_MHz": 0.842}}}, "ground_state": {"method": "r²SCAN", "program": "dft", "energy_above_hull_meV_per_atom": 0, "magnetic_order": "none"}, "notes_on_the_results": {"notes": ["By Löwdin's projections, Bi's p orbital along the axis of Vzz holds 0.63 electrons, and the two across it 0.50 each on average. These counts move charge from anions to cations, so they compare only between sites with like neighbours, and to about 0.03 electron. In our tests an imbalance of under 0.2 electron followed the gradient poorly.", "Where the asymmetry is near 1, Vzz's sign and axis say little.", "The remaining notes are on the crystal's structure and ground state.", "Without spin–orbit coupling, a wide gap in r²SCAN of an oxide of Bi is typically within about 10% of the measured edge of absorption."]}, "run_times": {"this_property": ["r²SCAN single point with electric field gradients (28 atoms, 100 k-points, 800 eV cutoff): 69 s on 16 vCPUs (AMD EPYC).", "r²SCAN single point (28 atoms, 100 k-points): 25 s on 16 vCPUs (AMD EPYC).", "Together these used 25 vCPU-minutes."]}}